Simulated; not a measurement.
{"formula": "La5Y2Sc", "space_group": "Pbam", "property": "Bader charges", "method": {"name": "r²SCAN, with Bader's analysis of the density", "program": "our DFT code", "known_error": "In our tests on over 100 crystals, our DFT code's and VASP's mean charges of an element differed by 0.01 e in the median, and by about 0.3 e at most, in perchlorates, where our DFT code's match a calculation with all the electrons."}, "notes": ["Sites are numbered by element in the order of the structure's list, and are given only where an element's atoms differ by 0.05 e or more.", "A Bader charge is not an oxidation state: in a salt it's usually smaller, and in an alloy it also counts how the atoms share the space.", "Our own script averages the atoms' charges, and gives any maximum of the density on a bond between two like atoms of a non-metal or metalloid to those atoms.", "The remaining notes are on the crystal's structure and ground state.", "r²SCAN can give a metal moments that are too large, or that the real one lacks, and can choose the wrong order."], "caution": "Some of these results are doubtful; see the notes after them.", "values": {"mean_charges_e": null}, "structure": {"cell": {"a": 7.298, "b": 14.756, "c": 5.257}, "sites": [["La", "2a", 0, 0, 0], ["La", "4g", 0.0125, 0.2555, 0], ["La", "4h", 0.2405, 0.6206, 0.5], ["Y", "4h", 0.2468, 0.8788, 0.5], ["Sc", "2c", 0, 0.5, 0]], "relaxed_in": "r²SCAN", "starting_structure": "a calculated one from the Alexandria database"}, "ground_state": {"method": "r²SCAN", "program": "our DFT code", "energy_above_hull_meV_per_atom": 46, "magnetic_order": "antiferromagnetic"}, "notes_on_the_results": {"notes": ["A run for this analysis departs from the ground state's: a moment differs by 0.28 μB. So one of the two isn't converged, or they are in different states. For that reason its figures, which follow, don't count as the crystal's values.", "Bader charges, in e, as each element's mean: La −0.02, Y +0.13 and Sc −0.18.", "Where an element's atoms differ, their charges by site are: La1 +0.03, La2 −0.07 and La3 +0.02.", "The atoms' regions have mean volumes, in Å³, of: La 37.2, Y 32.8 and Sc 31.3.", "The remaining notes are on the crystal's structure and ground state.", "In its magnetic order, a distortion shifts atoms by up to 0.03 Å, which is averaged out in the structure that is given."]}, "run_times": {"this_property": ["Our DFT code, r²SCAN single point with Bader charges, 2 runs (32 atoms, 105 k-points, spin-polarised): 18 to 27 min each on 16 vCPUs (Intel Xeon)."]}}